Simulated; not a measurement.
{"material": "amorphous C₅₄H₃₇Si₉ at 2.378 g/cm³", "nominal_atomic_percent": {"C": 54.0, "H": 37.0, "Si": 9.0}, "how_its_cells_were_made": "Learned potentials (NEPs) cooled 6 melts of about 135 atoms (starting temperature 4000 K) at 8.8 to 140 K/ps, at the stated density. Of several coolings of each, the amorphous one of lowest energy was annealed by the learned potential PET-MAD. The amorphous ones were 6 from NEP89. VASP, in r²SCAN+rVV10 without spin, then relaxed each glass's atoms at 0 K. Springs hindered gas molecules from forming while it was hot. The density is an input. So fast a quench leaves far more dangling bonds than a real film has, and the composition may really crystallise or unmix.", "cell": "Number 2 of 6. One cell's values scatter about the glass's.", "atoms_in_the_cell": {"C": 73, "H": 50, "Si": 12}, "structure": {"method": "A learned potential's quench, last relaxed in r²SCAN+rVV10 by our DFT code.", "cubic_cell_side_angstrom": 9.593, "positions_angstrom": {"C": [[3.39, 1.43, 9.59], [1.41, 1.08, 5.99], [6.06, 1.6, 1.15], [2.44, 6.02, 5.16], [0.55, 2.86, 4.58], [0.72, 6.46, 6.73], [1.75, 2.0, 4.86], [5.26, 5.32, 6.22], [3.26, 5.33, 4.35], [3.18, 3.89, 3.95], [3.9, 0.61, 5.73], [0.61, 6.58, 2.92], [4.45, 6.12, 4.08], [5.28, 6.31, 5.11], [4.8, 6.64, 2.7], [5.49, 8.84, 7.39], [8.51, 0.85, 4.57], [2.95, 2.91, 5.15], [6.34, 7.35, 4.97], [5.01, 9.18, 5.99], [1.49, 6.01, 9.37], [9.02, 6.4, 7.26], [7.22, 7.33, 6.18], [5.32, 1.38, 3.52], [6.11, 4.92, 0.84], [0.72, 3.55, 3.24], [6.48, 4.08, 9.28], [6.22, 1.92, 2.46], [6.28, 3.43, 4.7], [8.75, 6.93, 8.48], [0.96, 1.15, 0.56], [7.59, 2.37, 2.91], [6.26, 6.46, 2.62], [0.2, 7.96, 0.97], [1.28, 4.59, 8.96], [7.9, 6.02, 6.46], [4.48, 8.65, 8.56], [5.66, 8.71, 4.89], [6.88, 5.78, 1.62], [4.05, 5.76, 1.76], [2.46, 2.59, 1.86], [9.08, 7.08, 2.09], [6.64, 7.86, 7.43], [8.32, 0.96, 3.11], [2.61, 0.24, 6.44], [5.14, 3.53, 8.78], [6.3, 4.2, 6.01], [0.53, 1.74, 7.07], [7.14, 6.86, 3.74], [5.48, 2.14, 4.83], [4.73, 4.76, 1.13], [8.39, 2.84, 1.78], [7.63, 4.72, 6.37], [8.18, 7.79, 3.12], [0.35, 7.11, 9.33], [4.24, 3.65, 0.36], [8.75, 2.37, 6.5], [2.18, 3.72, 2.82], [7.66, 1.42, 7.08], [8.36, 5.81, 1.57], [2.69, 8.9, 3.02], [3.39, 2.68, 0.74], [2.19, 0.48, 0.13], [7.32, 7.37, 8.71], [8.76, 2.3, 4.99], [4.2, 2.11, 5.66], [8.65, 3.8, 6.96], [4.42, 7.21, 9.07], [1.15, 5.78, 5.66], [7.69, 3.13, 4.21], [5.64, 9.42, 3.59], [1.11, 2.28, 1.29], [0.12, 2.97, 2.0]], "H": [[5.91, 0.24, 7.64], [1.17, 7.39, 3.33], [2.77, 1.69, 2.39], [2.25, 4.62, 2.21], [5.22, 2.51, 8.41], [4.15, 3.66, 3.5], [8.66, 5.03, 2.25], [4.44, 2.49, 6.65], [8.45, 2.12, 8.95], [9.29, 0.94, 2.62], [2.47, 8.82, 6.03], [0.68, 3.65, 5.31], [3.52, 1.67, 8.52], [1.04, 2.42, 7.75], [3.66, 0.39, 4.7], [7.04, 4.64, 8.54], [6.97, 1.89, 7.76], [7.55, 0.54, 4.96], [5.87, 4.09, 3.92], [2.47, 8.23, 3.84], [6.1, 3.45, 6.78], [6.78, 6.52, 9.16], [2.54, 0.31, 3.35], [1.94, 1.42, 3.97], [6.13, 1.53, 5.44], [8.73, 5.47, 0.61], [7.06, 0.92, 6.35], [0.45, 5.16, 5.15], [8.84, 8.13, 3.91], [0.79, 8.25, 4.85], [4.26, 4.9, 6.32], [0.28, 4.52, 3.36], [4.47, 6.49, 8.24], [0.03, 4.24, 6.85], [8.09, 7.99, 5.89], [7.65, 5.96, 4.1], [8.51, 3.78, 8.04], [1.58, 4.39, 7.93], [2.86, 6.96, 5.52], [6.61, 0.28, 9.01], [4.3, 1.51, 3.17], [1.27, 5.92, 2.38], [8.12, 4.11, 4.02], [1.88, 3.94, 9.58], [5.52, 5.79, 7.16], [0.25, 4.28, 9.09], [4.72, 4.14, 7.99], [2.62, 3.52, 6.0], [5.28, 7.0, 0.1], [0.18, 6.08, 3.78]], "Si": [[7.21, 9.22, 2.56], [2.99, 6.67, 0.59], [2.73, 9.19, 8.16], [9.04, 0.28, 7.65], [4.83, 0.28, 0.5], [4.43, 8.57, 2.46], [1.67, 7.27, 8.0], [9.15, 9.59, 0.3], [1.97, 8.56, 1.36], [7.06, 8.8, 0.33], [0.15, 9.39, 5.5], [7.43, 2.55, 0.31]]}}, "density": {"method": "It's an input.", "g_per_cm3": 2.38}, "pressure": {"method": "The static pressure at that density, in r²SCAN+rVV10 by our DFT code.", "known_error": "It was within 1.5 GPa of VASP's in 19 films. It depends on the quench, and isn't a prediction of a deposited film's stress.", "caution": "Some of these results are doubtful; see the notes after them.", "gpa": 16.0, "notes_on_the_results": {"caution": ["At this density the quenched network is strongly compressed, so the values below aren't those of a film that is free of stress."]}}, "thermal_conductivity": {"method": "Calculated by the harmonic theory of Allen and Feldman, in r²SCAN+rVV10 without spin, by our plane-wave PAW DFT code. That relaxed the cell's atoms again at its volume, to 0.003 eV/Å, and found its force constants by perturbation theory, at 500 eV and the k-point (¼, ¼, ¼). They were interpolated to 4×4×4 wavevectors. The long-ranged forces of the Born charges are left out in this cell, where the filled and empty levels at that k-point, which may be a defect's, lie within 0.5 eV, and the levels there are smeared by 0.05 eV. A mode's diffusivity sums its couplings to the others by the heat flux, and we gave that sum's delta function a Gaussian's standard deviation of 2.5 meV, which is four spacings of the lower half of the modes. The modes have Bose–Einstein statistics, and the structure is frozen at every temperature. Anharmonicity, the long free paths of sound waves, any electrons' heat and a film's interfaces are left out.", "known_error": "It failed its check, and can read far too low. For 17 films of silicon nitride, silicon and carbon at room temperature, it gave a median 0.7 of the measured value, and 0.4 to 1.0 for eight in ten. It told them apart no better than one constant does. Hydrogenated silicon came out at a third of the measured value, and a bulk diamond-like carbon at under a tenth. Three carbon films read 0.8 to 1.5 at room temperature, and 0.4 to 0.9 at 100 K.", "cautions": ["Some of these results are doubtful; see the notes after them."], "at_300_k_w_per_m_k": 1.08, "along_x_y_and_z_at_300_k_w_per_m_k": [1.31, 0.967, 0.972], "by_temperature_w_per_m_k": {"100 K": 0.372, "150 K": 0.606, "200 K": 0.801, "250 K": 0.958, "300 K": 1.08, "400 K": 1.27, "500 K": 1.39, "600 K": 1.47}, "notes_on_the_results": {"cautions": ["In this cell, halving or doubling the Gaussian changes the value at 100 K by 16%."]}}, "run_times": ["r²SCAN+rVV10 relaxation, perturbation theory and Allen–Feldman sums in our DFT code (135 atoms): 483 s on 16 vCPUs (AMD EPYC)."]}